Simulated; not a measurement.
{"formula": "Sr6Se5S", "space_group": "C2/m", "property": "spin–orbit splittings at the band edges", "method": {"name": "r²SCAN with spin–orbit coupling", "program": "dft", "known_error": "In our tests on 11 semiconductors with no atom heavier than tellurium, r²SCAN's split-off energies were typically 5% under the measured ones (in Carrier and Wei, arXiv:cond-mat/0403409), while its gaps are usually too narrow, and its spin splittings have had only one test against measurement (Sakano et al., arXiv:1205.3005)."}, "notes": ["The bands, and so the gap, were made self-consistent with spin–orbit coupling, with no atom moved.", "The crystal has an inversion, which with time reversal keeps every level twofold, so no band's spins are split.", "Coordinates of k are in the reciprocal axes of the conventional cell.", "The remaining notes are on the crystal's structure and ground state.", "The gap in r²SCAN+rVV10 is typically 20 to 30% too narrow, by our tests."], "structure": {"cell": {"a": 7.6, "b": 13.162, "c": 7.598, "beta": 109.48}, "sites": [["Sr", "4i", 0.2546, 0, 0.7468], ["Sr", "8j", 0.2464, 0.3361, 0.7473], ["Se", "2a", 0, 0, 0], ["Se", "4g", 0, 0.3324, 0], ["Se", "4h", 0, 0.1666, 0.5], ["S", "2d", 0, 0.5, 0.5]], "relaxed_in": "r²SCAN+rVV10", "starting_structure": "a calculated one from the Alexandria database"}, "values": {"r²SCAN_gap_without_the_coupling_eV": 2.66, "r²SCAN_gap_with_the_coupling_eV": 2.55, "valence_top_at": "Γ", "conduction_bottom_at": "zone-boundary point k = (0.5, 0.5, −0.5)", "valence_split_off_energy_eV": 0.36, "valence_spin_splitting_meV": 0, "valence_spin_splitting_coefficient_α_eV_Å": 0, "conduction_spin_splitting_meV": 0, "conduction_spin_splitting_coefficient_α_eV_Å": 0}, "ground_state": {"method": "r²SCAN+rVV10", "program": "dft", "energy_above_hull_meV_per_atom": 4, "magnetic_order": "none"}, "notes_on_the_results": {"notes": ["Without the coupling, the valence edge at Γ has three levels within 3.9 meV. With it, the second pair of levels there lies 2.2 meV lower than the first, and the third 364 meV lower. That fits one threefold level which the crystal field has split, with a split-off energy of 363 meV, though the levels' orbitals weren't examined.", "Without the coupling, the conduction edge isn't a threefold level that lies clear of the other bands, so it gets no split-off energy."]}, "run_times": {"this_property": ["r²SCAN single point, 2 runs (12 atoms): 12 s (3×3×3 k-mesh) and 25 s (5×5×5 k-mesh) on 4 vCPUs (AMD EPYC).", "r²SCAN single point with band energies (12 atoms, 3×3×3 k-mesh, bands at 77 k-points): 13 s on 16 vCPUs (AMD EPYC).", "r²SCAN single point with band energies, 2 runs (12 atoms, 3×3×3 k-mesh): 18 s (bands at 17 k-points) and 20 s (bands at 27 k-points) on 4 vCPUs (AMD EPYC).", "r²SCAN+SOC single point with band energies (12 atoms, 3×3×3 k-mesh, with a search for the band edges over many further k-points): 12 s on 16 vCPUs (AMD EPYC).", "Together these used 12 vCPU-minutes."]}}